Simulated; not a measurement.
{"formula": "HfNb15", "space_group": "Pm-3m", "property": "relaxed structure and formation energy", "method": {"name": "r²SCAN", "program": "dft", "known_error": "On alloys and other crystals with few anions or none in our tests, it missed measured formation enthalpies by 0.05 eV per atom and volumes by 1.5% on average. Its competing phases and elements may have used any of our builds. Put on one zero, their energies agreed within 0.13 meV per atom in nine of ten, but about one magnetic run in fifty ended in another state."}, "notes": ["A learned potential took the relaxation's first steps, and DFT finished it. No distortion of lower symmetry was looked for, except any that an order of spins or orbitals brings, so the crystal may be unstable against one.", "The values with spin–orbit coupling rest on a further run, with no atom moved. All the others leave it out.", "The hull is built from a list of measured and predicted phases of these elements, in the same method. Most of those were relaxed by a learned potential and then loosely by DFT, which in a few left the potential's cell as it was.", "In our tests the cohesive energies of 22 transition metals missed by 0.4 eV per atom on average, and a compound carries its elements' errors in proportion.", "The states at the Fermi level are averaged over about 0.1 eV.", "A label such as Nb1 counts that element's sites, in the structure's order.", "The formation energy is relative to hcp Hf and bcc Nb.", "Our list of phases has no other structure of this formula, so none was compared."], "values": {"formation_energy_eV_per_atom": 0.02, "energy_above_hull_meV_per_atom": 20, "cohesive_energy_eV_per_atom": 6.41, "band_gap_eV": 0.0, "states_at_fermi_level_per_eV_per_atom": 1.46, "unenhanced_sommerfeld_coefficient_mJ_per_K2_per_mol_of_atoms": 3.45, "density_g_per_cm3": 8.93, "volume_Å3_per_atom": 18.27, "magnetic_order": "none", "formation_energy_with_spin_orbit_eV_per_atom": 0.02, "band_gap_with_spin_orbit_eV": 0.0, "states_at_fermi_level_with_spin_orbit_per_eV_per_atom": 1.47, "dimensions_of_bonding": 3, "is_polar": false, "nearest_neighbours_Å": {"Nb–Nb": 2.83, "Hf–Nb": 2.91}, "neighbours": {"Hf": "14 Nb (8 at 2.91 and 6 at 3.32 Å)", "Nb1": "14 Nb (8 at 2.83 and 6 at 3.32 Å)", "Nb2": "14 Nb (8 at 2.86 and 6 at 3.32 Å)", "Nb3": "12 Nb (8 at 2.89 and 4 at 3.32 Å) and 2 Hf at 3.32 Å", "Nb4": "13 Nb (7 at 2.83 to 2.89 and 6 at 3.27 to 3.37 Å) and 1 Hf at 2.91 Å"}, "lowest_mixture_of_other_formulas": [{"formula": "Nb", "share_of_atoms": 0.938}, {"formula": "Hf", "share_of_atoms": 0.062}], "energy_above_that_mixture_meV_per_atom": 20}, "structure": {"cell": {"a": 6.636}, "sites": [["Hf", "1a", 0, 0, 0], ["Nb", "1b", 0.5, 0.5, 0.5], ["Nb", "3c", 0, 0.5, 0.5], ["Nb", "3d", 0.5, 0, 0], ["Nb", "8g", 0.2536, 0.2536, 0.2536]], "relaxed_in": "r²SCAN", "before_relaxation": {"source": "a guess, made by putting other elements into another crystal's structure, and relaxing or resizing it with learned potentials", "space_group": "Pm-3m", "cell": {"a": 6.656}, "sites": [["Hf", "1a", 0, 0, 0], ["Nb", "1b", 0.5, 0.5, 0.5], ["Nb", "3c", 0, 0.5, 0.5], ["Nb", "3d", 0.5, 0, 0], ["Nb", "8g", 0.2543, 0.2543, 0.2543]]}}, "notes_on_the_results": {"notes": ["The relaxed crystal is itself among the listed phases, one built by analogy with a form of TiNb₁₅.", "No lower state came from starting with parallel or opposed spins."]}, "run_times": {"relaxation_and_ground_state": ["The learned potential PET-MAD, first guess at the structure, which DFT may not use (16 atoms): 10 s on 4 vCPUs (AMD EPYC).", "r²SCAN single point, 13 runs (16 atoms): from 9 s (108 k-points, light settings) to 27 s (686 k-points) on 4 vCPUs (AMD EPYC), summing to 3.6 min.", "r²SCAN relaxation (16 atoms, 128 k-points, 5 steps): 9 s on 16 vCPUs (AMD EPYC).", "r²SCAN single point with band energies (16 atoms, 256 k-points, bands at 48 k-points): 12 s on 16 vCPUs (AMD EPYC).", "r²SCAN single point with density of states (16 atoms, 54 k-points, 432-point k-mesh for the density of states): 22 s on 4 vCPUs (AMD EPYC).", "r²SCAN+SOC single point with density of states (16 atoms, 54 k-points, 432-point k-mesh for the density of states): 20 s on 16 vCPUs (AMD EPYC).", "Together these used 27 vCPU-minutes."]}}